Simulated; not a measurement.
{"material": "amorphous SiZnO₃ on GaN", "family": "amorphous insulators on GaN and silicon carbide", "design": {"channel": "GaN", "host": "Zn", "guest": "Si", "share": 0.5, "nitrogen": 0}, "what": "one periodic stack of amorphous SiZnO₃ and GaN(0001), with two interfaces", "formula": "Ga120Zn26H18N120O87Si26", "method": "Quenched from the melt with the learned potential PET-MAD, and partly relaxed in r²SCAN with the channel's inner planes held. The barriers use this stack's line-up, HSE06 edges for the channel, and dielectric-dependent PBE0 edges for the vibrating glass. The channel is two mirrored halves, whose backs are capped with hydrogen and face each other across a gap.", "check_against_measurements": {"summary": "Barriers for holes were compared with 18 photoemission values from three groups, mostly of simple oxides on GaN. A change of insulator within one group's values was 0.63 eV off, against 1.03 eV for predicting no change, but among the metal oxides alone it was hardly better than predicting no change. Barriers for electrons failed the same check (1.6 eV off, no better than no change), and oxynitrides, the interface's own dipole and the other properties are unchecked.", "properties": {"barrier for holes": {"bar": "missed, with an error in a change of 0.63 eV, where 0.5 was allowed and predicting no change gives 1.03", "least_change_taken_as_resolved": "0.65 eV"}}, "failed": {"barrier for electrons": "an error in a change of 1.63 eV, against a bar of 0.50 and 1.60 for predicting no change"}}, "known_limit": "Against 12 measured cases on GaN and SiC, ten of this method's conduction edges were within about 0.8 eV, as often high as low. MgO's was about 3 eV too low, and that of an oxide of Al and Ti 1.5 eV too high. So a change in the barrier for electrons between insulators was no better than predicting none.", "caveats": ["By our own rule, a cell is partly crystallised if its cations' strongest Bragg peak is over half a perfect crystal's. Glassy ones have 0.15 to 0.4 of it, and some lie between.", "The hybrid's gaps of these glasses can miss those of real films by about 2 eV either way. Silica's is 9.9 eV against a measured 8.9 (Afanas'ev and Stesmans, 2000), and MgO's barriers on GaN are 2.3 eV for holes and 0.1 for electrons, against a measured 1.2 and 2.8 (Supardan and colleagues, 2019)."], "against_photoemission": "This very pair wasn't compared. In the check's SiO₂ on GaN, the barrier for holes is within 0.1 eV of the median of 2 series of measurements (whose values span 1.2 eV). In the check's ZnO on GaN, the barrier for holes is 0.71 eV below one group's measured value. This design may miss by another amount.", "quench_ps": 14.1, "partly_crystallised": false, "strongest_bragg_peak_of_the_cations": 0.169, "barriers_ev": {"electrons": 2.576, "holes": 0.676}, "r2scan_gap_at_one_k_point_ev": 0.646, "largest_force_left_ev_angstrom": 0.108, "structure_from_learned_potential": {"lattice_angstrom": [[9.567, 5.524, 0.0], [-9.567, 5.524, 0.0], [0.0, 0.0, 47.985]], "sites_fractional": [["Ga", 0.997, 0.4996, 0.5858], ["Ga", 0.1622, 0.8269, 0.5862], ["Ga", 0.0015, 0.0048, 0.5861], ["Ga", 0.1631, 0.3289, 0.5775], ["Ga", 0.3313, 0.6645, 0.5845], ["Ga", 0.3294, 0.1642, 0.5836], ["Ga", 0.4977, 0.5004, 0.5816], ["Ga", 0.6644, 0.842, 0.5856], ["Ga", 0.4956, 0.0014, 0.5838], ["Ga", 0.6639, 0.3326, 0.5821], ["Ga", 0.8262, 0.6631, 0.5839], ["Ga", 0.8315, 0.1643, 0.5839], ["N", 0.1643, 0.6615, 0.5714], ["N", 0.3247, 0.9947, 0.5709], ["N", 0.1667, 0.1656, 0.5697], ["N", 0.3303, 0.4972, 0.5704], ["N", 0.4948, 0.8336, 0.5714], ["N", 0.4972, 0.3338, 0.5701], ["N", 0.6631, 0.6722, 0.5718], ["N", 0.8348, 0.0005, 0.5711], ["N", 0.6666, 0.1673, 0.5708], ["N", 0.8311, 0.4994, 0.5706], ["N", 0.9957, 0.8327, 0.5735], ["N", 0.9977, 0.3327, 0.5715], ["Ga", 0.1664, 0.6663, 0.5309], ["Ga", 0.3318, 0.9984, 0.5306], ["Ga", 0.1667, 0.1648, 0.5292], ["Ga", 0.334, 0.5011, 0.5292], ["Ga", 0.4996, 0.8336, 0.5307], ["Ga", 0.4994, 0.3329, 0.5297], ["Ga", 0.6672, 0.6687, 0.5305], ["Ga", 0.8338, 0.9996, 0.5306], ["Ga", 0.6665, 0.1663, 0.5301], ["Ga", 0.8335, 0.5002, 0.5302], ["Ga", 0.0002, 0.8338, 0.5315], ["Ga", 0.998, 0.3336, 0.5299], ["N", 0.0, 0.5, 0.5173], ["N", 0.1667, 0.8333, 0.5173], ["N", 0.0, 0.0, 0.5173], ["N", 0.1667, 0.3333, 0.5173], ["N", 0.3333, 0.6667, 0.5173], ["N", 0.3333, 0.1667, 0.5173], ["N", 0.5, 0.5, 0.5173], ["N", 0.6667, 0.8333, 0.5173], ["N", 0.5, 0.0, 0.5173], ["N", 0.6667, 0.3333, 0.5173], ["N", 0.8333, 0.6667, 0.5173], ["N", 0.8333, 0.1667, 0.5173], ["Ga", 0.0, 0.5, 0.4765], ["Ga", 0.1667, 0.8333, 0.4765], ["Ga", 0.0, 0.0, 0.4765], ["Ga", 0.1667, 0.3333, 0.4765], ["Ga", 0.3333, 0.6667, 0.4765], ["Ga", 0.3333, 0.1667, 0.4765], ["Ga", 0.5, 0.5, 0.4765], ["Ga", 0.6667, 0.8333, 0.4765], ["Ga", 0.5, 0.0, 0.4765], ["Ga", 0.6667, 0.3333, 0.4765], ["Ga", 0.8333, 0.6667, 0.4765], ["Ga", 0.8333, 0.1667, 0.4765], ["N", 0.1667, 0.6667, 0.4631], ["N", 0.3333, 1.0, 0.4631], ["N", 0.1667, 0.1667, 0.4631], ["N", 0.3333, 0.5, 0.4631], ["N", 0.5, 0.8333, 0.4631], ["N", 0.5, 0.3333, 0.4631], ["N", 0.6667, 0.6667, 0.4631], ["N", 0.8333, 1.0, 0.4631], ["N", 0.6667, 0.1667, 0.4631], ["N", 0.8333, 0.5, 0.4631], ["N", 0.0, 0.8333, 0.4631], ["N", 1.0, 0.3333, 0.4631], ["Ga", 0.1667, 0.6667, 0.4223], ["Ga", 0.3333, 1.0, 0.4223], ["Ga", 0.1667, 0.1667, 0.4223], ["Ga", 0.3333, 0.5, 0.4223], ["Ga", 0.5, 0.8333, 0.4223], ["Ga", 0.5, 0.3333, 0.4223], ["Ga", 0.6667, 0.6667, 0.4223], ["Ga", 0.8333, 1.0, 0.4223], ["Ga", 0.6667, 0.1667, 0.4223], ["Ga", 0.8333, 0.5, 0.4223], ["Ga", 0.0, 0.8333, 0.4223], ["Ga", 1.0, 0.3333, 0.4223], ["N", 0.0, 0.5, 0.409], ["N", 0.1667, 0.8333, 0.409], ["N", 0.0, 0.0, 0.409], ["N", 0.1667, 0.3333, 0.409], ["N", 0.3333, 0.6667, 0.409], ["N", 0.3333, 0.1667, 0.409], ["N", 0.5, 0.5, 0.409], ["N", 0.6667, 0.8333, 0.409], ["N", 0.5, 0.0, 0.409], ["N", 0.6667, 0.3333, 0.409], ["N", 0.8333, 0.6667, 0.409], ["N", 0.8333, 0.1667, 0.409], ["Ga", 0.0, 0.5, 0.3682], ["Ga", 0.1667, 0.8333, 0.3682], ["Ga", 0.0, 0.0, 0.3682], ["Ga", 0.1667, 0.3333, 0.3682], ["Ga", 0.3333, 0.6667, 0.3682], ["Ga", 0.3333, 0.1667, 0.3682], ["Ga", 0.5, 0.5, 0.3682], ["Ga", 0.6667, 0.8333, 0.3682], ["Ga", 0.5, 0.0, 0.3682], ["Ga", 0.6667, 0.3333, 0.3682], ["Ga", 0.8333, 0.6667, 0.3682], ["Ga", 0.8333, 0.1667, 0.3682], ["N", 0.1667, 0.6667, 0.3549], ["N", 0.3333, 1.0, 0.3549], ["N", 0.1667, 0.1667, 0.3549], ["N", 0.3333, 0.5, 0.3549], ["N", 0.5, 0.8333, 0.3549], ["N", 0.5, 0.3333, 0.3549], ["N", 0.6667, 0.6667, 0.3549], ["N", 0.8333, 1.0, 0.3549], ["N", 0.6667, 0.1667, 0.3549], ["N", 0.8333, 0.5, 0.3549], ["N", 0.0, 0.8333, 0.3549], ["N", 1.0, 0.3333, 0.3549], ["H", 0.3333, 1.0, 0.3336], ["H", 0.1667, 0.1667, 0.3336], ["H", 0.3333, 0.5, 0.3336], ["H", 0.5, 0.8333, 0.3336], ["H", 0.6667, 0.6667, 0.3336], ["H", 0.6667, 0.1667, 0.3336], ["H", 0.8333, 0.5, 0.3336], ["H", 0.0, 0.8333, 0.3336], ["H", 1.0, 0.3333, 0.3336], ["Ga", 0.0022, 0.5055, 0.0004], ["Ga", 0.162, 0.8348, 0.9959], ["Ga", 0.997, 0.002, 0.0015], ["Ga", 0.1662, 0.3381, 0.9995], ["Ga", 0.3331, 0.6709, 0.9999], ["Ga", 0.3349, 0.1735, 0.9958], ["Ga", 0.5003, 0.5033, 0.0019], ["Ga", 0.6685, 0.8359, 0.9998], ["Ga", 0.5014, 0.0052, 0.0059], ["Ga", 0.6717, 0.3419, 0.9974], ["Ga", 0.8295, 0.6707, 0.0013], ["Ga", 0.8325, 0.1666, 0.0022], ["N", 0.1675, 0.675, 0.0133], ["N", 0.3309, 0.0035, 0.0105], ["N", 0.1698, 0.1719, 0.012], ["N", 0.3325, 0.5029, 0.0136], ["N", 0.5006, 0.8374, 0.013], ["N", 0.5014, 0.3336, 0.012], ["N", 0.6646, 0.6693, 0.0153], ["N", 0.8298, 0.9999, 0.015], ["N", 0.6654, 0.1746, 0.0139], ["N", 0.8345, 0.5039, 0.0128], ["N", 0.0003, 0.8358, 0.0132], ["N", 0.9995, 0.3356, 0.0135], ["Ga", 0.1668, 0.6685, 0.0536], ["Ga", 0.3304, 0.0002, 0.0534], ["Ga", 0.1679, 0.1681, 0.0533], ["Ga", 0.3331, 0.5002, 0.0541], ["Ga", 0.5003, 0.8322, 0.0545], ["Ga", 0.5002, 0.3325, 0.0532], ["Ga", 0.6667, 0.6671, 0.0549], ["Ga", 0.8326, 0.9992, 0.0548], ["Ga", 0.6677, 0.1694, 0.0548], ["Ga", 0.8333, 0.5002, 0.0538], ["Ga", 0.0005, 0.8333, 0.0538], ["Ga", 0.0008, 0.3341, 0.0542], ["N", 0.0, 0.5, 0.0675], ["N", 0.1667, 0.8333, 0.0675], ["N", 0.0, 0.0, 0.0675], ["N", 0.1667, 0.3333, 0.0675], ["N", 0.3333, 0.6667, 0.0675], ["N", 0.3333, 0.1667, 0.0675], ["N", 0.5, 0.5, 0.0675], ["N", 0.6667, 0.8333, 0.0675], ["N", 0.5, 0.0, 0.0675], ["N", 0.6667, 0.3333, 0.0675], ["N", 0.8333, 0.6667, 0.0675], ["N", 0.8333, 0.1667, 0.0675], ["Ga", 0.0, 0.5, 0.1082], ["Ga", 0.1667, 0.8333, 0.1082], ["Ga", 0.0, 0.0, 0.1082], ["Ga", 0.1667, 0.3333, 0.1082], ["Ga", 0.3333, 0.6667, 0.1082], ["Ga", 0.3333, 0.1667, 0.1082], ["Ga", 0.5, 0.5, 0.1082], ["Ga", 0.6667, 0.8333, 0.1082], ["Ga", 0.5, 0.0, 0.1082], ["Ga", 0.6667, 0.3333, 0.1082], ["Ga", 0.8333, 0.6667, 0.1082], ["Ga", 0.8333, 0.1667, 0.1082], ["N", 0.1667, 0.6667, 0.1216], ["N", 0.3333, 1.0, 0.1216], ["N", 0.1667, 0.1667, 0.1216], ["N", 0.3333, 0.5, 0.1216], ["N", 0.5, 0.8333, 0.1216], ["N", 0.5, 0.3333, 0.1216], ["N", 0.6667, 0.6667, 0.1216], ["N", 0.8333, 1.0, 0.1216], ["N", 0.6667, 0.1667, 0.1216], ["N", 0.8333, 0.5, 0.1216], ["N", 0.0, 0.8333, 0.1216], ["N", 1.0, 0.3333, 0.1216], ["Ga", 0.1667, 0.6667, 0.1624], ["Ga", 0.3333, 1.0, 0.1624], ["Ga", 0.1667, 0.1667, 0.1624], ["Ga", 0.3333, 0.5, 0.1624], ["Ga", 0.5, 0.8333, 0.1624], ["Ga", 0.5, 0.3333, 0.1624], ["Ga", 0.6667, 0.6667, 0.1624], ["Ga", 0.8333, 1.0, 0.1624], ["Ga", 0.6667, 0.1667, 0.1624], ["Ga", 0.8333, 0.5, 0.1624], ["Ga", 0.0, 0.8333, 0.1624], ["Ga", 1.0, 0.3333, 0.1624], ["N", 0.0, 0.5, 0.1757], ["N", 0.1667, 0.8333, 0.1757], ["N", 0.0, 0.0, 0.1757], ["N", 0.1667, 0.3333, 0.1757], ["N", 0.3333, 0.6667, 0.1757], ["N", 0.3333, 0.1667, 0.1757], ["N", 0.5, 0.5, 0.1757], ["N", 0.6667, 0.8333, 0.1757], ["N", 0.5, 0.0, 0.1757], ["N", 0.6667, 0.3333, 0.1757], ["N", 0.8333, 0.6667, 0.1757], ["N", 0.8333, 0.1667, 0.1757], ["Ga", 0.0, 0.5, 0.2165], ["Ga", 0.1667, 0.8333, 0.2165], ["Ga", 0.0, 0.0, 0.2165], ["Ga", 0.1667, 0.3333, 0.2165], ["Ga", 0.3333, 0.6667, 0.2165], ["Ga", 0.3333, 0.1667, 0.2165], ["Ga", 0.5, 0.5, 0.2165], ["Ga", 0.6667, 0.8333, 0.2165], ["Ga", 0.5, 0.0, 0.2165], ["Ga", 0.6667, 0.3333, 0.2165], ["Ga", 0.8333, 0.6667, 0.2165], ["Ga", 0.8333, 0.1667, 0.2165], ["N", 0.1667, 0.6667, 0.2298], ["N", 0.3333, 1.0, 0.2298], ["N", 0.1667, 0.1667, 0.2298], ["N", 0.3333, 0.5, 0.2298], ["N", 0.5, 0.8333, 0.2298], ["N", 0.5, 0.3333, 0.2298], ["N", 0.6667, 0.6667, 0.2298], ["N", 0.8333, 1.0, 0.2298], ["N", 0.6667, 0.1667, 0.2298], ["N", 0.8333, 0.5, 0.2298], ["N", 0.0, 0.8333, 0.2298], ["N", 1.0, 0.3333, 0.2298], ["H", 0.3333, 1.0, 0.2511], ["H", 0.1667, 0.1667, 0.2511], ["H", 0.3333, 0.5, 0.2511], ["H", 0.5, 0.8333, 0.2511], ["H", 0.6667, 0.6667, 0.2511], ["H", 0.6667, 0.1667, 0.2511], ["H", 0.8333, 0.5, 0.2511], ["H", 0.0, 0.8333, 0.2511], ["H", 1.0, 0.3333, 0.2511], ["O", 0.8589, 0.9892, 0.6596], ["Zn", 0.201, 0.869, 0.8154], ["O", 0.8506, 0.3657, 0.6816], ["O", 0.8727, 0.0804, 0.9204], ["O", 0.3026, 0.9481, 0.8477], ["Zn", 0.5061, 0.3587, 0.9382], ["Zn", 0.8162, 0.5573, 0.7152], ["O", 0.1875, 0.5984, 0.747], ["Zn", 0.9248, 0.3361, 0.7156], ["O", 0.9652, 0.4781, 0.623], ["O", 0.8503, 0.3067, 0.9232], ["Zn", 0.3559, 0.4142, 0.7757], ["Zn", 0.7554, 0.0246, 0.7022], ["Si", 0.4789, 0.7645, 0.687], ["O", 0.5093, 0.5101, 0.6229], ["O", 0.9907, 0.1105, 0.864], ["O", 0.5806, 0.2962, 0.8406], ["Si", 0.4114, 0.5643, 0.6424], ["Si", 0.2749, 0.9004, 0.8796], ["Si", 0.0244, 0.0487, 0.6538], ["O", 0.1693, 0.5222, 0.9173], ["Zn", 0.6539, 0.2892, 0.6865], ["Zn", 0.8796, 0.3182, 0.647], ["O", 0.6592, 0.891, 0.6217], ["O", 0.7539, 0.5749, 0.8254], ["O", 0.0212, 0.4832, 0.7887], ["O", 0.1419, 0.8486, 0.9578], ["O", 0.0626, 0.3172, 0.8218], ["O", 0.9072, 0.1601, 0.7213], ["O", 0.349, 0.6318, 0.6214], ["O", 0.2294, 0.1391, 0.8121], ["Zn", 0.7743, 0.6685, 0.8944], ["O", 0.6921, 0.0745, 0.6679], ["O", 0.6126, 0.9955, 0.7678], ["Zn", 0.0138, 0.9651, 0.8809], ["O", 0.6498, 0.1316, 0.8141], ["O", 0.6316, 0.7142, 0.8153], ["Zn", 0.2281, 0.0107, 0.9322], ["O", 0.3434, 0.19, 0.9567], ["Zn", 0.5503, 0.4844, 0.7028], ["Si", 0.7673, 0.3925, 0.9276], ["Zn", 0.0193, 0.1478, 0.7486], ["Zn", 0.4499, 0.0012, 0.7624], ["O", 0.0584, 0.929, 0.6614], ["O", 0.0266, 0.514, 0.9625], ["O", 0.3437, 0.2369, 0.763], ["O", 0.4807, 0.1611, 0.6674], ["Si", 0.2331, 0.0969, 0.7799], ["O", 0.7021, 0.6432, 0.7176], ["O", 0.1209, 0.108, 0.9195], ["Si", 0.0251, 0.3343, 0.7908], ["Zn", 0.3962, 0.9887, 0.6926], ["O", 0.3627, 0.3249, 0.6998], ["O", 0.6871, 0.3662, 0.9581], ["Zn", 0.1317, 0.1972, 0.8372], ["O", 0.925, 0.486, 0.7359], ["O", 0.8861, 0.7696, 0.8642], ["O", 0.6329, 0.6328, 0.9185], ["O", 0.8019, 0.6752, 0.9634], ["Zn", 0.9936, 0.5135, 0.835], ["O", 0.0459, 0.0815, 0.6207], ["O", 0.7843, 0.6092, 0.6215], ["O", 0.1393, 0.777, 0.6229], ["Si", 0.2755, 0.5472, 0.7287], ["O", 0.0314, 0.701, 0.8282], ["O", 0.0346, 0.7143, 0.7671], ["Si", 0.642, 0.4859, 0.6355], ["Si", 0.6737, 0.2257, 0.842], ["O", 0.91, 0.8607, 0.9185], ["O", 0.3498, 0.5631, 0.8783], ["O", 0.2048, 0.8453, 0.686], ["O", 0.9765, 0.0198, 0.9652], ["Si", 0.0397, 0.5777, 0.7597], ["O", 0.8409, 0.3321, 0.8451], ["O", 0.9113, 0.8428, 0.812], ["Si", 0.4755, 0.1671, 0.6344], ["O", 0.6332, 0.4642, 0.6672], ["O", 0.1387, 0.3328, 0.7691], ["O", 0.9392, 0.6687, 0.6805], ["O", 0.6248, 0.0635, 0.9226], ["O", 0.3995, 0.0293, 0.8994], ["O", 0.6318, 0.3688, 0.7195], ["O", 0.4967, 0.0471, 0.6203], ["Si", 0.7846, 0.1442, 0.9341], ["O", 0.8706, 0.2125, 0.7796], ["O", 0.775, 0.8142, 0.7667], ["Zn", 0.9679, 0.727, 0.9384], ["Si", 0.6541, 0.664, 0.9508], ["Zn", 0.966, 0.271, 0.8621], ["Si", 0.2196, 0.5851, 0.8861], ["Si", 0.8961, 0.7201, 0.8332], ["O", 0.6466, 0.7969, 0.9627], ["O", 0.3384, 0.6556, 0.7029], ["O", 0.3948, 0.3834, 0.9081], ["O", 0.6018, 0.8435, 0.7096], ["O", 0.6172, 0.2933, 0.9087], ["O", 0.8321, 0.1628, 0.6225], ["O", 0.2682, 0.7502, 0.8841], ["Zn", 0.6249, 0.727, 0.7399], ["Si", 0.5978, 0.5609, 0.8273], ["O", 0.1758, 0.4001, 0.7099], ["O", 0.3084, 0.654, 0.9625], ["O", 0.1093, 0.1874, 0.6734], ["O", 0.4425, 0.0682, 0.7271], ["O", 0.1439, 0.9004, 0.8946], ["Zn", 0.965, 0.6292, 0.6436], ["Si", 0.1684, 0.5222, 0.9506], ["O", 0.3087, 0.3192, 0.8567], ["O", 0.3451, 0.1744, 0.6214], ["O", 0.7801, 0.1367, 0.9667], ["O", 0.7782, 0.9845, 0.8069], ["Si", 0.0514, 0.8325, 0.6885], ["Si", 0.7699, 0.8385, 0.8], ["Zn", 0.9614, 0.8303, 0.7537], ["O", 0.6333, 0.125, 0.8697], ["O", 0.6177, 0.3308, 0.6219], ["Si", 0.4019, 0.4494, 0.8772], ["O", 0.5559, 0.5374, 0.8607], ["O", 0.4384, 0.8613, 0.6687], ["O", 0.5247, 0.514, 0.9637], ["Si", 0.9625, 0.0121, 0.9325], ["O", 0.5172, 0.6719, 0.6652], ["O", 0.0796, 0.0329, 0.7656], ["Si", 0.7233, 0.0797, 0.7919], ["Zn", 0.2377, 0.2913, 0.9335], ["Zn", 0.4444, 0.2397, 0.7304], ["O", 0.0098, 0.8812, 0.7159], ["Zn", 0.2704, 0.8102, 0.6502], ["Si", 0.7471, 0.0197, 0.6428], ["O", 0.287, 0.4301, 0.6575], ["Si", 0.2348, 0.3319, 0.6859], ["Zn", 0.4068, 0.2593, 0.8309], ["O", 0.2851, 0.9799, 0.7821], ["O", 0.4066, 0.5533, 0.7456], ["Si", 0.5681, 0.1284, 0.8994], ["O", 0.4769, 0.4449, 0.8076], ["O", 0.85, 0.5507, 0.9161], ["O", 0.0897, 0.4878, 0.866], ["O", 0.1687, 0.3744, 0.9603]]}, "structure_after_r2scan": {"lattice_angstrom": [[9.567, 5.524, 0.0], [-9.567, 5.524, 0.0], [0.0, 0.0, 47.985]], "sites_fractional": [["Ga", 0.9991, 0.4987, 0.5853], ["Ga", 0.1662, 0.827, 0.5868], ["Ga", 0.0017, 0.0014, 0.5859], ["Ga", 0.1642, 0.3274, 0.5785], ["Ga", 0.3325, 0.6627, 0.5852], ["Ga", 0.3312, 0.1634, 0.5848], ["Ga", 0.4992, 0.4988, 0.5828], ["Ga", 0.6646, 0.8413, 0.5864], ["Ga", 0.4967, 0.0, 0.5846], ["Ga", 0.6646, 0.3308, 0.5832], ["Ga", 0.8271, 0.6612, 0.5846], ["Ga", 0.8323, 0.1628, 0.5854], ["N", 0.1667, 0.6613, 0.5714], ["N", 0.3273, 0.9953, 0.5712], ["N", 0.1682, 0.1641, 0.5701], ["N", 0.3319, 0.4954, 0.5707], ["N", 0.4957, 0.8325, 0.5717], ["N", 0.4988, 0.3329, 0.5705], ["N", 0.6639, 0.6713, 0.5723], ["N", 0.8352, 0.9998, 0.5714], ["N", 0.6681, 0.1662, 0.5713], ["N", 0.8314, 0.4971, 0.5708], ["N", 0.9974, 0.83, 0.5735], ["N", 0.9982, 0.3302, 0.5717], ["Ga", 0.167, 0.6666, 0.531], ["Ga", 0.3321, 0.9987, 0.5309], ["Ga", 0.1672, 0.1648, 0.5297], ["Ga", 0.3342, 0.5009, 0.5297], ["Ga", 0.4997, 0.8336, 0.531], ["Ga", 0.4996, 0.3328, 0.5302], ["Ga", 0.6672, 0.6688, 0.531], ["Ga", 0.8336, 0.9998, 0.531], ["Ga", 0.6668, 0.1664, 0.5306], ["Ga", 0.8332, 0.4997, 0.5304], ["Ga", 0.0004, 0.8331, 0.5317], ["Ga", 0.9981, 0.3331, 0.5303], ["N", 0.0, 0.5, 0.5173], ["N", 0.1667, 0.8333, 0.5173], ["N", 0.0, 0.0, 0.5173], ["N", 0.1667, 0.3333, 0.5173], ["N", 0.3333, 0.6667, 0.5173], ["N", 0.3333, 0.1667, 0.5173], ["N", 0.5, 0.5, 0.5173], ["N", 0.6667, 0.8333, 0.5173], ["N", 0.5, 0.0, 0.5173], ["N", 0.6667, 0.3333, 0.5173], ["N", 0.8333, 0.6667, 0.5173], ["N", 0.8333, 0.1667, 0.5173], ["Ga", 0.0, 0.5, 0.4765], ["Ga", 0.1667, 0.8333, 0.4765], ["Ga", 0.0, 0.0, 0.4765], ["Ga", 0.1667, 0.3333, 0.4765], ["Ga", 0.3333, 0.6667, 0.4765], ["Ga", 0.3333, 0.1667, 0.4765], ["Ga", 0.5, 0.5, 0.4765], ["Ga", 0.6667, 0.8333, 0.4765], ["Ga", 0.5, 0.0, 0.4765], ["Ga", 0.6667, 0.3333, 0.4765], ["Ga", 0.8333, 0.6667, 0.4765], ["Ga", 0.8333, 0.1667, 0.4765], ["N", 0.1667, 0.6667, 0.4631], ["N", 0.3333, 1.0, 0.4631], ["N", 0.1667, 0.1667, 0.4631], ["N", 0.3333, 0.5, 0.4631], ["N", 0.5, 0.8333, 0.4631], ["N", 0.5, 0.3333, 0.4631], ["N", 0.6667, 0.6667, 0.4631], ["N", 0.8333, 1.0, 0.4631], ["N", 0.6667, 0.1667, 0.4631], ["N", 0.8333, 0.5, 0.4631], ["N", 0.0, 0.8333, 0.4631], ["N", 1.0, 0.3333, 0.4631], ["Ga", 0.1667, 0.6667, 0.4223], ["Ga", 0.3333, 1.0, 0.4223], ["Ga", 0.1667, 0.1667, 0.4223], ["Ga", 0.3333, 0.5, 0.4223], ["Ga", 0.5, 0.8333, 0.4223], ["Ga", 0.5, 0.3333, 0.4223], ["Ga", 0.6667, 0.6667, 0.4223], ["Ga", 0.8333, 1.0, 0.4223], ["Ga", 0.6667, 0.1667, 0.4223], ["Ga", 0.8333, 0.5, 0.4223], ["Ga", 0.0, 0.8333, 0.4223], ["Ga", 1.0, 0.3333, 0.4223], ["N", 0.0, 0.5, 0.409], ["N", 0.1667, 0.8333, 0.409], ["N", 0.0, 0.0, 0.409], ["N", 0.1667, 0.3333, 0.409], ["N", 0.3333, 0.6667, 0.409], ["N", 0.3333, 0.1667, 0.409], ["N", 0.5, 0.5, 0.409], ["N", 0.6667, 0.8333, 0.409], ["N", 0.5, 0.0, 0.409], ["N", 0.6667, 0.3333, 0.409], ["N", 0.8333, 0.6667, 0.409], ["N", 0.8333, 0.1667, 0.409], ["Ga", 0.0, 0.5, 0.3682], ["Ga", 0.1667, 0.8333, 0.3682], ["Ga", 0.0, 0.0, 0.3682], ["Ga", 0.1667, 0.3333, 0.3682], ["Ga", 0.3333, 0.6667, 0.3682], ["Ga", 0.3333, 0.1667, 0.3682], ["Ga", 0.5, 0.5, 0.3682], ["Ga", 0.6667, 0.8333, 0.3682], ["Ga", 0.5, 0.0, 0.3682], ["Ga", 0.6667, 0.3333, 0.3682], ["Ga", 0.8333, 0.6667, 0.3682], ["Ga", 0.8333, 0.1667, 0.3682], ["N", 0.1667, 0.6667, 0.3549], ["N", 0.3333, 1.0, 0.3549], ["N", 0.1667, 0.1667, 0.3549], ["N", 0.3333, 0.5, 0.3549], ["N", 0.5, 0.8333, 0.3549], ["N", 0.5, 0.3333, 0.3549], ["N", 0.6667, 0.6667, 0.3549], ["N", 0.8333, 1.0, 0.3549], ["N", 0.6667, 0.1667, 0.3549], ["N", 0.8333, 0.5, 0.3549], ["N", 0.0, 0.8333, 0.3549], ["N", 1.0, 0.3333, 0.3549], ["H", 0.3333, 1.0, 0.3336], ["H", 0.1667, 0.1667, 0.3336], ["H", 0.3333, 0.5, 0.3336], ["H", 0.5, 0.8333, 0.3336], ["H", 0.6667, 0.6667, 0.3336], ["H", 0.6667, 0.1667, 0.3336], ["H", 0.8333, 0.5, 0.3336], ["H", 0.0, 0.8333, 0.3336], ["H", 1.0, 0.3333, 0.3336], ["Ga", 0.0028, 0.5023, 1.0], ["Ga", 0.1608, 0.831, 0.9965], ["Ga", 0.997, 0.9994, 0.0015], ["Ga", 0.1663, 0.3338, 0.9999], ["Ga", 0.3323, 0.6675, 0.9997], ["Ga", 0.3343, 0.1698, 0.9969], ["Ga", 0.5009, 0.5025, 0.002], ["Ga", 0.6692, 0.8342, 0.9991], ["Ga", 0.5034, 0.0037, 0.0052], ["Ga", 0.67, 0.3394, 0.9978], ["Ga", 0.8305, 0.669, 0.0003], ["Ga", 0.8307, 0.1625, 0.0015], ["N", 0.1673, 0.6713, 0.0134], ["N", 0.3317, 0.0002, 0.0111], ["N", 0.1694, 0.1688, 0.0127], ["N", 0.3325, 0.5005, 0.0139], ["N", 0.5007, 0.8349, 0.0126], ["N", 0.5013, 0.3324, 0.0125], ["N", 0.6663, 0.6682, 0.0151], ["N", 0.8302, 0.9976, 0.015], ["N", 0.6664, 0.1738, 0.014], ["N", 0.8352, 0.5019, 0.0124], ["N", 0.9994, 0.8334, 0.0134], ["N", 0.9981, 0.3313, 0.0132], ["Ga", 0.1667, 0.668, 0.0535], ["Ga", 0.3309, 0.9998, 0.0533], ["Ga", 0.1676, 0.1676, 0.0535], ["Ga", 0.3332, 0.4999, 0.0541], ["Ga", 0.5004, 0.832, 0.0541], ["Ga", 0.5003, 0.3327, 0.0533], ["Ga", 0.6672, 0.6672, 0.0546], ["Ga", 0.8326, 0.9989, 0.0546], ["Ga", 0.6677, 0.1694, 0.0546], ["Ga", 0.8336, 0.5003, 0.0534], ["Ga", 0.9999, 0.8329, 0.0537], ["Ga", 0.0002, 0.3333, 0.0539], ["N", 0.0, 0.5, 0.0675], ["N", 0.1667, 0.8333, 0.0675], ["N", 0.0, 0.0, 0.0675], ["N", 0.1667, 0.3333, 0.0675], ["N", 0.3333, 0.6667, 0.0675], ["N", 0.3333, 0.1667, 0.0675], ["N", 0.5, 0.5, 0.0675], ["N", 0.6667, 0.8333, 0.0675], ["N", 0.5, 0.0, 0.0675], ["N", 0.6667, 0.3333, 0.0675], ["N", 0.8333, 0.6667, 0.0675], ["N", 0.8333, 0.1667, 0.0675], ["Ga", 0.0, 0.5, 0.1082], ["Ga", 0.1667, 0.8333, 0.1082], ["Ga", 0.0, 0.0, 0.1082], ["Ga", 0.1667, 0.3333, 0.1082], ["Ga", 0.3333, 0.6667, 0.1082], ["Ga", 0.3333, 0.1667, 0.1082], ["Ga", 0.5, 0.5, 0.1082], ["Ga", 0.6667, 0.8333, 0.1082], ["Ga", 0.5, 0.0, 0.1082], ["Ga", 0.6667, 0.3333, 0.1082], ["Ga", 0.8333, 0.6667, 0.1082], ["Ga", 0.8333, 0.1667, 0.1082], ["N", 0.1667, 0.6667, 0.1216], ["N", 0.3333, 1.0, 0.1216], ["N", 0.1667, 0.1667, 0.1216], ["N", 0.3333, 0.5, 0.1216], ["N", 0.5, 0.8333, 0.1216], ["N", 0.5, 0.3333, 0.1216], ["N", 0.6667, 0.6667, 0.1216], ["N", 0.8333, 1.0, 0.1216], ["N", 0.6667, 0.1667, 0.1216], ["N", 0.8333, 0.5, 0.1216], ["N", 0.0, 0.8333, 0.1216], ["N", 1.0, 0.3333, 0.1216], ["Ga", 0.1667, 0.6667, 0.1624], ["Ga", 0.3333, 1.0, 0.1624], ["Ga", 0.1667, 0.1667, 0.1624], ["Ga", 0.3333, 0.5, 0.1624], ["Ga", 0.5, 0.8333, 0.1624], ["Ga", 0.5, 0.3333, 0.1624], ["Ga", 0.6667, 0.6667, 0.1624], ["Ga", 0.8333, 1.0, 0.1624], ["Ga", 0.6667, 0.1667, 0.1624], ["Ga", 0.8333, 0.5, 0.1624], ["Ga", 0.0, 0.8333, 0.1624], ["Ga", 1.0, 0.3333, 0.1624], ["N", 0.0, 0.5, 0.1757], ["N", 0.1667, 0.8333, 0.1757], ["N", 0.0, 0.0, 0.1757], ["N", 0.1667, 0.3333, 0.1757], ["N", 0.3333, 0.6667, 0.1757], ["N", 0.3333, 0.1667, 0.1757], ["N", 0.5, 0.5, 0.1757], ["N", 0.6667, 0.8333, 0.1757], ["N", 0.5, 0.0, 0.1757], ["N", 0.6667, 0.3333, 0.1757], ["N", 0.8333, 0.6667, 0.1757], ["N", 0.8333, 0.1667, 0.1757], ["Ga", 0.0, 0.5, 0.2165], ["Ga", 0.1667, 0.8333, 0.2165], ["Ga", 0.0, 0.0, 0.2165], ["Ga", 0.1667, 0.3333, 0.2165], ["Ga", 0.3333, 0.6667, 0.2165], ["Ga", 0.3333, 0.1667, 0.2165], ["Ga", 0.5, 0.5, 0.2165], ["Ga", 0.6667, 0.8333, 0.2165], ["Ga", 0.5, 0.0, 0.2165], ["Ga", 0.6667, 0.3333, 0.2165], ["Ga", 0.8333, 0.6667, 0.2165], ["Ga", 0.8333, 0.1667, 0.2165], ["N", 0.1667, 0.6667, 0.2298], ["N", 0.3333, 1.0, 0.2298], ["N", 0.1667, 0.1667, 0.2298], ["N", 0.3333, 0.5, 0.2298], ["N", 0.5, 0.8333, 0.2298], ["N", 0.5, 0.3333, 0.2298], ["N", 0.6667, 0.6667, 0.2298], ["N", 0.8333, 1.0, 0.2298], ["N", 0.6667, 0.1667, 0.2298], ["N", 0.8333, 0.5, 0.2298], ["N", 0.0, 0.8333, 0.2298], ["N", 1.0, 0.3333, 0.2298], ["H", 0.3333, 1.0, 0.2511], ["H", 0.1667, 0.1667, 0.2511], ["H", 0.3333, 0.5, 0.2511], ["H", 0.5, 0.8333, 0.2511], ["H", 0.6667, 0.6667, 0.2511], ["H", 0.6667, 0.1667, 0.2511], ["H", 0.8333, 0.5, 0.2511], ["H", 0.0, 0.8333, 0.2511], ["H", 1.0, 0.3333, 0.2511], ["O", 0.8561, 0.9808, 0.66], ["Zn", 0.1931, 0.8343, 0.8179], ["O", 0.8742, 0.3519, 0.6833], ["O", 0.8785, 0.0784, 0.9212], ["O", 0.2673, 0.9217, 0.8521], ["Zn", 0.5023, 0.3512, 0.94], ["Zn", 0.8267, 0.5143, 0.7123], ["O", 0.202, 0.5736, 0.7507], ["Zn", 0.9577, 0.3174, 0.7158], ["O", 0.9802, 0.4843, 0.6227], ["O", 0.8391, 0.2873, 0.9259], ["Zn", 0.3586, 0.3809, 0.7756], ["Zn", 0.7754, 0.9978, 0.7034], ["Si", 0.4878, 0.7527, 0.6889], ["O", 0.512, 0.5045, 0.6235], ["O", 0.9901, 0.0755, 0.8651], ["O", 0.5839, 0.2643, 0.8354], ["Si", 0.4127, 0.5577, 0.6427], ["Si", 0.2541, 0.8636, 0.883], ["Si", 0.0218, 0.038, 0.6541], ["O", 0.1717, 0.5017, 0.9174], ["Zn", 0.6712, 0.2202, 0.6871], ["Zn", 0.9129, 0.3333, 0.6476], ["O", 0.6597, 0.8954, 0.6222], ["O", 0.7524, 0.5394, 0.8259], ["O", 0.0243, 0.4465, 0.7897], ["O", 0.1368, 0.8361, 0.959], ["O", 0.058, 0.2771, 0.8224], ["O", 0.9264, 0.1345, 0.7219], ["O", 0.3554, 0.6307, 0.6217], ["O", 0.2328, 0.1085, 0.8127], ["Zn", 0.7425, 0.6158, 0.8913], ["O", 0.6961, 0.0664, 0.6712], ["O", 0.6172, 0.9452, 0.7702], ["Zn", 0.9944, 0.9208, 0.8816], ["O", 0.6533, 0.0851, 0.8158], ["O", 0.642, 0.689, 0.816], ["Zn", 0.2288, 0.9974, 0.9341], ["O", 0.3408, 0.1816, 0.9582], ["Zn", 0.55, 0.4304, 0.7047], ["Si", 0.7521, 0.3688, 0.9275], ["Zn", 0.0366, 0.112, 0.748], ["Zn", 0.4508, 0.9451, 0.7662], ["O", 0.0477, 0.9138, 0.6624], ["O", 0.0287, 0.5023, 0.9624], ["O", 0.3686, 0.2064, 0.7657], ["O", 0.4838, 0.1494, 0.6685], ["Si", 0.2485, 0.0645, 0.7813], ["O", 0.7002, 0.5798, 0.7231], ["O", 0.1234, 0.0905, 0.9196], ["Si", 0.0262, 0.2958, 0.7909], ["Zn", 0.3939, 0.9816, 0.6962], ["O", 0.361, 0.3064, 0.6971], ["O", 0.6755, 0.3512, 0.9583], ["Zn", 0.1304, 0.1592, 0.8379], ["O", 0.941, 0.458, 0.7366], ["O", 0.8795, 0.7293, 0.8649], ["O", 0.6284, 0.6238, 0.918], ["O", 0.8033, 0.6659, 0.9625], ["Zn", 0.9887, 0.4674, 0.8346], ["O", 0.0432, 0.0691, 0.6209], ["O", 0.7889, 0.606, 0.6219], ["O", 0.1555, 0.7839, 0.6236], ["Si", 0.288, 0.5287, 0.7301], ["O", 0.0294, 0.6582, 0.8303], ["O", 0.0438, 0.6833, 0.7694], ["Si", 0.6475, 0.4831, 0.6367], ["Si", 0.6672, 0.1865, 0.8417], ["O", 0.9, 0.8498, 0.9192], ["O", 0.3498, 0.5375, 0.8777], ["O", 0.2095, 0.8467, 0.6858], ["O", 0.9799, 0.0188, 0.9653], ["Si", 0.0487, 0.547, 0.7614], ["O", 0.8327, 0.2903, 0.8479], ["O", 0.9205, 0.8068, 0.8129], ["Si", 0.4774, 0.1633, 0.6359], ["O", 0.6451, 0.4673, 0.6682], ["O", 0.1423, 0.2941, 0.7699], ["O", 0.9499, 0.6545, 0.6806], ["O", 0.6179, 0.0377, 0.9219], ["O", 0.3803, 0.9973, 0.9026], ["O", 0.6478, 0.3185, 0.7167], ["O", 0.4963, 0.0416, 0.6212], ["Si", 0.7745, 0.1231, 0.9348], ["O", 0.8701, 0.1787, 0.7798], ["O", 0.7887, 0.7859, 0.7671], ["Zn", 0.9699, 0.72, 0.9341], ["Si", 0.6573, 0.6587, 0.95], ["Zn", 0.9637, 0.2333, 0.8626], ["Si", 0.2177, 0.5565, 0.8856], ["Si", 0.8965, 0.6811, 0.8342], ["O", 0.6517, 0.792, 0.9624], ["O", 0.3521, 0.6479, 0.7064], ["O", 0.3943, 0.3649, 0.909], ["O", 0.6202, 0.8199, 0.7099], ["O", 0.6035, 0.2628, 0.9091], ["O", 0.8347, 0.1649, 0.6242], ["O", 0.2654, 0.7216, 0.8837], ["Zn", 0.6435, 0.6966, 0.7389], ["Si", 0.6001, 0.5327, 0.8274], ["O", 0.182, 0.389, 0.7098], ["O", 0.308, 0.6434, 0.9625], ["O", 0.1064, 0.1804, 0.6721], ["O", 0.4616, 0.0297, 0.7315], ["O", 0.1202, 0.8454, 0.9004], ["Zn", 0.9792, 0.6362, 0.6429], ["Si", 0.1699, 0.5093, 0.9505], ["O", 0.3091, 0.2891, 0.8577], ["O", 0.3478, 0.1718, 0.6225], ["O", 0.7557, 0.1037, 0.9676], ["O", 0.7997, 0.9576, 0.8079], ["Si", 0.0506, 0.8197, 0.6891], ["Si", 0.7827, 0.8086, 0.8003], ["Zn", 0.973, 0.7966, 0.7547], ["O", 0.6021, 0.087, 0.8694], ["O", 0.6199, 0.3265, 0.6228], ["Si", 0.4001, 0.4226, 0.8774], ["O", 0.5589, 0.5083, 0.8615], ["O", 0.4458, 0.853, 0.6723], ["O", 0.5266, 0.511, 0.9641], ["Si", 0.9638, 0.0034, 0.9324], ["O", 0.5186, 0.6614, 0.6656], ["O", 0.1003, 0.0016, 0.7653], ["Si", 0.7312, 0.0413, 0.7929], ["Zn", 0.2335, 0.2742, 0.9339], ["Zn", 0.5031, 0.2138, 0.7408], ["O", 0.0026, 0.8596, 0.7168], ["Zn", 0.2892, 0.8172, 0.6509], ["Si", 0.7484, 0.0203, 0.6441], ["O", 0.2826, 0.4241, 0.6567], ["Si", 0.2381, 0.3216, 0.6847], ["Zn", 0.4074, 0.2322, 0.8316], ["O", 0.2967, 0.9455, 0.7856], ["O", 0.4135, 0.5216, 0.746], ["Si", 0.5504, 0.0976, 0.8999], ["O", 0.473, 0.4198, 0.8088], ["O", 0.8319, 0.5252, 0.9154], ["O", 0.0871, 0.4524, 0.8665], ["O", 0.1712, 0.3633, 0.961]]}, "definitions": "The barrier for holes is the channel's valence edge less the insulator's, and that for electrons is the insulator's conduction edge less the channel's. By our own rule, the glass's valence edge passes over one filled level for every 20 anions, which in oxides usually puts it 0.2 to 0.7 eV under the highest, and with nitrogen can put it further. Its conduction edge passes over up to as many empty levels that are spread over fewer than ten atoms.", "run_times": ["r²SCAN and HSE06 on the channel's crystal (4 atoms): 11 s on 16 vCPUs (Intel Xeon).", "melt, quench and vibrations of the glass with PET-MAD, 6 runs (125 atoms): 3,108 to 3,259 s each on 4 vCPUs (AMD EPYC).", "r²SCAN relaxation of the glass in the DFT code, 6 runs (125 atoms): 172 to 608 s each on 16 vCPUs (AMD EPYC, Intel Xeon).", "levels of the glass in the DFT code, once with HSE06 and twice with dielectric-dependent PBE0, 6 runs (125 atoms): 510 to 662 s each on 16 vCPUs (AMD EPYC, Intel Xeon).", "melt and quench of the insulator on the channel with PET-MAD, 10 runs (307 atoms): 1,429 to 1,799 s each on 16 vCPUs (AMD EPYC).", "r²SCAN relaxation of the stack in the DFT code, 10 runs (397 atoms): 340 to 1,220 s each on 16 vCPUs (Intel Xeon)."]}